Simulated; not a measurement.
{"material": "amorphous SiO₂/largely crystalline HfO₂ with an oxide layer of 75% Eu and 25% Ga", "family": "dipole layers between amorphous silica and largely crystalline hafnia", "design": {"dopant": "Ga", "codopant": "Eu", "share": 75}, "added_cations_1e14_per_cm2": {"Eu": 5.44, "Ga": 1.81}, "method": "Learned potentials made this structure. NEP89 quenched the two films, and PET-MAD relaxed them, and then, with every mass set to 25 u, melted the middle of the stack at 5000 K, held it at 3200 K for 4.5 ps, cooled it to 1400 K in 9 ps and then to 100 K, and relaxed it. r²SCAN in VASP at 420 eV (PAW, Γ point, dipole correction) then relaxed it for up to 12 steps, towards 0.12 eV/Å. Atoms tagged 0 stayed where the potentials put them, and those tagged 2 moved as one body. A threshold shift is the vacuum step of a blank, which is the same stack with a layer of HfO₂, less this stack's. The learned potential is poor for open 4f shells, so it melted Y in place of Eu, and only the DFT relaxation tells the two apart. There Eu is trivalent, with its 4f electrons held in the core, so their levels are left out of the gap. Our DFT code has no PAW file of Eu, Gd or Yb with 4f in the core, so VASP calculated these cells. The undoped ones are our DFT code's.", "check_against_measurements": "This method missed its check: for six elements, differences between mean shifts were 0.32 V off, where 0.25 was allowed and predicting no change gives 0.44. That supports a large change's direction, and not its size. The other quantities are unchecked. No measured shift was compared for Eu. No measured shift was compared for Ga.", "limits": "There is no silicon channel, gate metal or fixed charge, and the layer was put at the interface by hand. The potentials have no explicit long-range electrostatics. PET-MAD's energies favour large dipoles more than r²SCAN's do, so it probably exaggerates differences between layers. The slab's free faces can set its gap. The melt's height is fixed by an assumed volume for each oxide, which the added thickness mostly repeats.", "note": "This is one small glass. Its step scatters from glass to glass by 0.6 to 1.2 V, depending on the layer, so only the mean of many is a prediction. A state's shares are of its weight inside VASP's PAW spheres, and another division would give other shares.", "zero_of_the_shifts": "The blank only adds HfO₂ to HfO₂, which should shift nothing, yet its vacuum step lies 0.26 ± 0.05 V from that of the stack with no layer, for an unknown cause. So the zero of these shifts is unsure by about that much, and those from the blank were mostly more negative than the measured ones.", "threshold_shift_of_all_cells_V": {"mean": -0.338, "standard_error": 0.074, "cells": 128, "mean_from_the_stack_with_no_layer": -0.073}, "r2SCAN": {"vacuum_step_hafnia_less_silica_eV": -1.94, "slab_gap_eV": 3.604, "highest_filled_state_shares": {"O": 0.89, "Si": 0.0, "Hf": 0.03, "Eu": 0.07, "Ga": 0.01}, "lowest_empty_state_shares": {"O": 0.2, "Si": 0.0, "Hf": 0.79, "Eu": 0.01, "Ga": 0.0}, "threshold_shift_V": 0.439, "largest_force_left_eV_per_angstrom": 0.116, "dopants": {"Eu": {"effective_coordination_number": 5.57, "oxygen_bond_angstrom": 2.325, "share_of_its_oxygens_on_Si": 0.57, "share_of_its_oxygens_on_Hf": 0.5}, "Ga": {"effective_coordination_number": 4.33, "oxygen_bond_angstrom": 1.897, "share_of_its_oxygens_on_Si": 0.38, "share_of_its_oxygens_on_Hf": 0.12}}, "Si_O_Si_bridges": 39, "oxygens_on_one_Si": 18, "O_O_bonds": 0}, "structure_from_the_learned_potentials": {"cell_angstrom": [10.5, 10.5, 29.0], "elements": "O Si O O O O Si O O O Si O O O Si O O Si O Si O Si O O O Si O Si Si O Si Si O O O O Si O O O O O Si O O O O O Si Si Si Si O O O O O O O O Si O O Si Si Si O O Si O Si O O Hf O Hf Hf Hf Hf O Hf O Hf Hf O O Hf O Hf O Hf O Hf O O Hf O O O Hf O Hf O O O O O O O O O O Hf O O O O O O O O O O O Hf Hf Hf O Hf O O Hf O O O O Hf O Hf O Hf O O O O O Eu O Ga Eu O Ga O Eu O O O Eu O Eu O O O Eu", "tags": "01010000100110100100010101110100001000111101111011010101101111101001001111221122122112121211222211111221222112212122211112221221111212111222212111111111111111111111", "positions_angstrom": [[2.121, 7.28, 5.205], [6.69, 8.359, 9.921], [10.264, 1.556, 7.94], [8.173, 2.695, 15.667], [2.691, 8.242, 7.694], [8.355, 8.876, 6.759], [4.831, 10.38, 6.088], [0.05, 10.174, 5.979], [2.1, 7.14, 12.228], [6.27, 8.581, 8.327], [0.687, 0.964, 6.716], [2.97, 5.207, 17.676], [1.405, 2.74, 9.947], [10.127, 7.461, 5.576], [4.331, 5.097, 16.808], [0.096, 8.623, 7.992], [5.405, 4.219, 6.354], [4.805, 5.95, 10.043], [1.073, 3.748, 7.544], [0.381, 2.865, 8.699], [3.674, 9.359, 5.51], [8.833, 3.012, 10.887], [3.021, 3.514, 5.682], [8.033, 7.544, 10.533], [0.8, 4.905, 5.221], [9.702, 2.807, 16.257], [6.85, 0.249, 13.224], [8.489, 8.66, 14.686], [0.868, 6.426, 5.788], [5.26, 4.84, 11.124], [1.425, 3.586, 5.969], [3.498, 0.993, 8.311], [4.831, 1.484, 5.614], [4.603, 10.494, 7.681], [6.79, 9.741, 10.759], [6.742, 6.724, 6.597], [9.913, 8.779, 6.529], [4.023, 2.496, 7.913], [3.324, 0.718, 9.881], [2.192, 3.682, 12.406], [8.03, 1.602, 11.114], [7.795, 4.206, 11.228], [6.857, 8.356, 6.841], [3.224, 5.992, 10.076], [4.134, 4.26, 15.428], [9.453, 3.338, 9.412], [5.455, 7.412, 10.474], [1.055, 6.288, 7.407], [1.857, 6.426, 10.852], [6.543, 4.736, 12.08], [1.317, 7.613, 8.297], [8.282, 7.056, 12.1], [0.813, 2.128, 5.566], [5.041, 6.525, 16.632], [2.126, 0.716, 7.459], [2.994, 1.076, 12.604], [10.133, 3.075, 11.876], [6.137, 9.443, 5.845], [5.376, 1.354, 11.335], [1.23, 7.532, 9.87], [3.94, 0.53, 11.387], [6.337, 3.893, 13.419], [4.197, 9.498, 11.801], [5.452, 5.758, 6.968], [6.809, 0.66, 11.646], [3.242, 7.932, 6.176], [4.287, 6.706, 6.361], [5.664, 1.932, 15.471], [4.372, 2.923, 6.37], [5.309, 5.519, 8.574], [1.073, 3.637, 11.294], [8.115, 8.374, 13.106], [4.268, 9.925, 20.099], [6.507, 3.747, 15.344], [2.587, 3.406, 21.774], [4.338, 4.821, 22.26], [6.004, 7.256, 19.998], [9.5, 3.838, 19.408], [4.337, 10.068, 22.274], [6.092, 5.933, 21.98], [5.911, 10.479, 18.918], [9.586, 3.403, 21.778], [0.837, 4.818, 22.26], [2.609, 5.675, 19.55], [6.205, 8.394, 18.377], [2.587, 0.681, 21.978], [8.896, 0.759, 18.594], [4.336, 8.694, 23.745], [2.524, 8.911, 19.523], [7.833, 3.445, 23.733], [6.181, 3.712, 19.431], [1.129, 7.289, 19.657], [9.588, 2.152, 23.362], [2.587, 8.655, 21.79], [4.334, 3.449, 23.731], [0.838, 10.066, 22.274], [4.126, 7.384, 14.285], [0.949, 4.488, 20.091], [5.411, 3.942, 17.409], [9.6, 7.881, 19.507], [8.804, 10.197, 15.039], [7.839, 4.818, 22.263], [0.837, 6.253, 23.791], [7.736, 10.36, 20.014], [4.338, 1.01, 23.79], [6.084, 3.408, 21.776], [6.085, 8.656, 21.79], [7.905, 2.608, 18.888], [7.881, 4.655, 20.249], [0.838, 1.008, 23.792], [0.84, 3.447, 23.731], [4.826, 10.404, 17.2], [2.588, 7.4, 23.369], [4.326, 4.693, 20.168], [7.843, 6.252, 23.794], [9.587, 0.675, 21.982], [6.09, 0.681, 21.98], [7.893, 7.448, 20.369], [9.836, 9.449, 18.271], [7.042, 8.41, 15.507], [1.229, 10.371, 20.169], [9.589, 5.931, 21.976], [9.586, 8.652, 21.789], [4.337, 6.254, 23.789], [6.677, 0.266, 15.352], [7.836, 10.066, 22.276], [6.088, 2.156, 23.361], [7.618, 5.462, 15.739], [1.7, 1.933, 20.173], [10.119, 1.334, 16.86], [5.341, 1.898, 19.096], [2.588, 2.157, 23.359], [6.387, 5.788, 18.717], [2.586, 5.933, 21.975], [2.544, 2.172, 18.578], [2.255, 9.042, 17.561], [7.163, 6.854, 17.12], [7.838, 1.007, 23.795], [9.589, 7.399, 23.369], [0.838, 8.694, 23.745], [6.089, 7.402, 23.371], [7.357, 0.363, 17.361], [7.833, 8.693, 23.747], [10.32, 2.002, 19.571], [2.6, 1.454, 15.403], [1.519, 5.847, 14.754], [0.428, 9.756, 16.259], [9.485, 6.214, 12.683], [3.128, 0.166, 14.164], [4.056, 1.936, 17.048], [6.854, 6.305, 12.526], [2.336, 7.292, 13.97], [8.959, 6.802, 18.001], [2.228, 3.578, 14.451], [0.108, 3.448, 15.072], [9.734, 7.83, 15.289], [2.081, 9.125, 14.747], [9.887, 5.636, 14.728], [4.839, 9.922, 14.66], [5.479, 8.412, 13.008], [0.858, 5.163, 10.776], [3.831, 7.29, 19.648], [9.797, 3.941, 17.447], [4.044, 8.535, 16.249]]}, "structure_after_r2SCAN": {"cell_angstrom": [10.5, 10.5, 29.0], "elements": "O Si O O O O Si O O O Si O O O Si O O Si O Si O Si O O O Si O Si Si O Si Si O O O O Si O O O O O Si O O O O O Si Si Si Si O O O O O O O O Si O O Si Si Si O O Si O Si O O Hf O Hf Hf Hf Hf O Hf O Hf Hf O O Hf O Hf O Hf O Hf O O Hf O O O Hf O Hf O O O O O O O O O O Hf O O O O O O O O O O O Hf Hf Hf O Hf O O Hf O O O O Hf O Hf O Hf O O O O O Eu O Ga Eu O Ga O Eu O O O Eu O Eu O O O Eu", "tags": "01010000100110100100010101110100001000111101111011010101101111101001001111221122122112121211222211111221222112212122211112221221111212111222212111111111111111111111", "positions_angstrom": [[2.121, 7.28, 5.205], [6.712, 8.317, 9.877], [10.264, 1.556, 7.94], [8.323, 2.456, 15.473], [2.691, 8.242, 7.694], [8.355, 8.876, 6.759], [4.831, 10.38, 6.088], [0.05, 10.174, 5.979], [1.967, 7.02, 12.222], [6.27, 8.581, 8.327], [0.687, 0.964, 6.716], [3.161, 5.012, 17.527], [1.376, 2.679, 9.952], [10.127, 7.461, 5.576], [4.497, 4.856, 16.638], [0.096, 8.623, 7.992], [5.405, 4.219, 6.354], [4.785, 5.951, 10.034], [1.073, 3.748, 7.544], [0.381, 2.865, 8.699], [3.674, 9.359, 5.51], [8.813, 3.014, 10.79], [3.021, 3.514, 5.682], [8.054, 7.495, 10.424], [0.8, 4.905, 5.221], [9.85, 2.609, 16.071], [7.013, 0.192, 13.117], [8.732, 8.517, 14.546], [0.868, 6.426, 5.788], [5.201, 4.874, 11.164], [1.425, 3.586, 5.969], [3.498, 0.993, 8.311], [4.831, 1.484, 5.614], [4.603, 10.494, 7.681], [6.759, 9.692, 10.737], [6.742, 6.724, 6.597], [9.913, 8.779, 6.529], [4.023, 2.496, 7.913], [3.37, 0.755, 9.909], [2.141, 3.872, 12.262], [8.106, 1.553, 10.99], [7.698, 4.149, 11.034], [6.857, 8.356, 6.841], [3.211, 6.032, 10.037], [4.279, 3.967, 15.295], [9.449, 3.37, 9.342], [5.45, 7.422, 10.474], [1.055, 6.288, 7.407], [1.814, 6.408, 10.788], [6.555, 4.701, 12.015], [1.317, 7.613, 8.297], [8.411, 6.958, 11.964], [0.813, 2.128, 5.566], [5.269, 6.246, 16.42], [2.126, 0.716, 7.459], [3.164, 1.358, 12.696], [10.08, 3.157, 11.818], [6.137, 9.443, 5.845], [5.475, 1.37, 11.294], [1.244, 7.597, 9.874], [3.982, 0.701, 11.42], [6.443, 3.804, 13.324], [4.069, 9.688, 12.068], [5.452, 5.758, 6.968], [6.901, 0.636, 11.572], [3.242, 7.932, 6.176], [4.287, 6.706, 6.361], [5.841, 1.75, 15.324], [4.372, 2.923, 6.37], [5.309, 5.519, 8.574], [1.009, 3.705, 11.191], [8.313, 8.28, 12.961], [4.459, 9.712, 19.938], [6.672, 3.56, 15.23], [2.781, 3.186, 21.575], [4.532, 4.6, 22.061], [6.206, 7.028, 19.792], [9.677, 3.637, 19.197], [4.531, 9.847, 22.075], [6.286, 5.712, 21.781], [6.114, 10.28, 18.788], [9.78, 3.182, 21.579], [1.031, 4.597, 22.061], [2.792, 5.477, 19.383], [6.367, 8.176, 18.189], [2.781, 0.46, 21.779], [9.103, 0.546, 18.424], [4.53, 8.473, 23.546], [2.716, 8.699, 19.374], [8.027, 3.224, 23.534], [6.384, 3.498, 19.252], [1.321, 7.085, 19.485], [9.782, 1.931, 23.163], [2.781, 8.434, 21.591], [4.528, 3.228, 23.532], [1.032, 9.845, 22.075], [4.388, 7.152, 14.05], [1.128, 4.273, 19.917], [5.597, 3.727, 17.255], [9.8, 7.693, 19.299], [8.986, 10.067, 14.886], [8.033, 4.598, 22.065], [1.031, 6.032, 23.592], [7.947, 10.155, 19.857], [4.532, 0.789, 23.592], [6.278, 3.187, 21.577], [6.279, 8.435, 21.592], [8.097, 2.422, 18.694], [8.076, 4.445, 20.068], [1.032, 0.787, 23.593], [1.034, 3.226, 23.532], [5.026, 10.204, 17.113], [2.782, 7.178, 23.17], [4.523, 4.509, 19.99], [8.037, 6.031, 23.595], [9.781, 0.454, 21.784], [6.284, 0.46, 21.781], [8.091, 7.241, 20.154], [10.047, 9.27, 18.104], [7.307, 8.207, 15.381], [1.411, 10.163, 20.001], [9.783, 5.71, 21.777], [9.78, 8.431, 21.59], [4.531, 6.033, 23.59], [6.926, 0.14, 15.244], [8.03, 9.845, 22.077], [6.282, 1.935, 23.162], [7.828, 5.223, 15.609], [1.835, 1.746, 20.036], [10.269, 1.17, 16.724], [5.545, 1.692, 18.95], [2.782, 1.936, 23.161], [6.606, 5.576, 18.528], [2.78, 5.712, 21.776], [2.709, 2.023, 18.486], [2.479, 8.882, 17.44], [7.375, 6.638, 16.931], [8.032, 0.786, 23.596], [9.783, 7.178, 23.17], [1.032, 8.473, 23.546], [6.283, 7.181, 23.172], [7.54, 0.18, 17.241], [8.027, 8.472, 23.548], [10.489, 1.81, 19.379], [2.634, 0.951, 15.333], [1.794, 5.591, 14.738], [0.786, 9.69, 16.046], [9.6, 6.063, 12.469], [3.377, -0.138, 13.923], [4.188, 1.696, 16.894], [6.981, 6.238, 12.439], [2.574, 7.007, 13.881], [9.169, 6.621, 17.797], [2.443, 3.148, 14.202], [0.298, 3.167, 14.885], [10.005, 7.689, 15.066], [2.377, 8.835, 14.592], [10.143, 5.441, 14.538], [5.11, 9.747, 14.603], [5.705, 8.354, 12.876], [0.815, 5.165, 10.51], [4.013, 7.082, 19.443], [9.944, 3.766, 17.241], [4.283, 8.301, 16.15]]}, "run_times": ["melt and quench of 2 cells with the learned potential PET-MAD, 64 runs (164 atoms): 2,820 to 4,438 s each on 4 vCPUs (AMD EPYC, Intel Xeon).", "r²SCAN relaxation in VASP, 128 runs (164 atoms): 998 to 4,667 s each on 16 vCPUs (AMD EPYC, Intel Xeon).", "HSE06 single point in VASP, 4 runs (164 atoms): 1,735 to 1,908 s each on 16 vCPUs (AMD EPYC, Intel Xeon)."]}